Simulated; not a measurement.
{"formula": "In4P6N12S", "space_group": "Cm", "property": "Pockels effect", "method": {"name": "r²SCAN perturbation theory for χ⁽²⁾, the Raman tensors, the Born charges and the vibrations at Γ, in a clamped cell at 0 K and at low optical frequency", "program": "The DFT code, with our own scripts for combining those by Veithen, Gonze and Ghosez's formula", "known_error": "In our tests on three crystals whose gaps in r²SCAN are under 1.5 eV, CdSe's r was 0.9 times the measured one, GaAs's 1.4 times, and CuCl's had the wrong sign."}, "notes": ["r is in Voigt's notation, with x along a, y along b and z normal to both. Symmetry gives the entries that aren't listed, and all change sign in the inverted crystal.", "Each largest value is over all polarisations of the light and directions of the field. The field's sense, which isn't given, is the one that makes r positive, and its parts' signs follow that.", "A field E changes the refractive index n by −n³rE/2.", "The electrons' and the ions' parts are given for the six largest entries only."], "structure": {"cell": {"a": 8.761, "b": 11.807, "c": 7.432, "beta": 126.12}, "sites": [["In", "2a", 0, 0, 0], ["In", "2a", 0.2302, 0, 0.534], ["In", "4b", 0.2799, 0.3238, 0.2581], ["P", "4b", 0.0848, 0.3749, 0.4992], ["P", "4b", 0.3357, 0.1283, -0.0034], ["P", "4b", 0.4539, 0.2558, 0.7496], ["N", "2a", 0.2679, 0, 0.9666], ["N", "2a", 0.5191, 0, 0.5138], ["N", "4b", 0.0229, 0.337, 0.249], ["N", "4b", 0.1683, 0.211, 0.9675], ["N", "4b", 0.3134, 0.3643, 0.6621], ["N", "4b", 0.379, 0.1533, 0.8181], ["N", "4b", 0.4609, 0.2173, 0.5388], ["S", "2a", 0.7154, 0, 0.0677]], "relaxed_in": "r²SCAN", "starting_structure": "a guess, made by putting other elements into another crystal's structure, and relaxing or resizing it with learned potentials"}, "values": {"largest_r_pm_per_V": 9.19, "largest_n3r_pm_per_V": 119, "largest_n3r_over_the_permittivity_along_the_field_pm_per_V": 8.4, "of_the_largest_r": {"light_polarised": "at θ = 62° from z and φ = 0° from x", "field": "at θ = 76° from z and φ = 0° from x", "electrons_part_pm_per_V": 2.3, "ions_part_pm_per_V": 6.89, "clamped_permittivity_along_the_field": 14.2, "vibrations_that_give_most": [{"frequency_cm-1": 95, "part_pm_per_V": 4.24, "kinetic_energy": "72% on In and 18% on S"}, {"frequency_cm-1": 508, "part_pm_per_V": 0.87, "kinetic_energy": "71% on N and 28% on P"}]}, "r_pm_per_V": {"r11": -7.18, "r21": -4.24, "r31": -3.43, "r51": -3.09, "r13": -2.45, "r62": -1.2, "r42": 0.95, "r23": -0.58, "r53": -0.42, "r33": 0.06}, "electrons_parts_pm_per_V": {"r11": -1.01, "r21": 0.38, "r31": -0.57, "r51": -1.22, "r13": -1.3, "r62": 0.37}, "ions_parts_pm_per_V": {"r11": -6.17, "r21": -4.61, "r31": -2.86, "r51": -1.86, "r13": -1.15, "r62": -1.57}, "refractive_indices_for_light_polarised": {"along b": 2.314, "at θ = 88° from z and φ = 180° from x": 2.33, "at θ = 2° from z and φ = 0° from x": 2.404}}, "ground_state": {"method": "r²SCAN", "program": "dft", "energy_above_hull_meV_per_atom": 80, "magnetic_order": "none"}, "notes_on_the_results": {"notes": ["The electrons' response keeps r²SCAN's own gap, which is about 1.1 eV on its k-mesh, though a mesh can miss the band edges. The cell is clamped, as above its acoustic resonances, so the part that a piezoelectric strain adds is left out.", "The product n³r is largest for about the same light and field as r.", "The ratio of n³r to the clamped permittivity along the field is largest for about the same light and field as r.", "The remaining notes are on the crystal's structure and ground state.", "At its size, the gap in r²SCAN is typically 20 to 40% too narrow, by our tests, and can be under half the real one."]}, "run_times": {"this_property": ["r²SCAN DFPT Raman tensors and χ⁽²⁾ with their ground state (23 atoms, 3×3×3 k-mesh, further k-points of its own for the field's response): 4.6 min on 16 vCPUs (AMD EPYC).", "r²SCAN DFPT Γ-point phonons, permittivity and Born charges with their ground state (23 atoms, 72 k-points, further k-points of its own for the field's response): 84 s on 16 vCPUs (AMD EPYC).", "Together these used 96 vCPU-minutes."]}}